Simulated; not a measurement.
{"formula": "Na2NpMoO6", "space_group": "P2_1/c", "property": "a calculation that gave no result", "of": {"calculation": "a fit to the energies of spin orders", "settings": {"transition": "Curie"}}, "method": {"name": "a fit to the energies of spin orders, for the crystal as relaxed in r²SCAN+U (U = 1 eV on Np and 2.7 eV on Mo)", "program": "The DFT code for the ground state"}, "notes": ["The remaining notes are on the crystal's structure and ground state.", "The ground state's moments on neptunium are the spins alone, without the orbital moments that spin–orbit coupling brings. The real moments on neptunium, and their order, may be quite different, or they may vanish.", "The gap in r²SCAN+U may be too narrow, but a U on Mo or W can also open a gap in a crystal that is really a metal.", "r²SCAN+U can choose the wrong magnetic order, or give one to a crystal that really has none."], "structure": {"cell": {"a": 5.574, "b": 5.633, "c": 9.687, "beta": 124.76}, "sites": [["Na", "4e", 0.2471, 0.034, 0.7508], ["Np", "2a", 0, 0, 0], ["Mo", "2d", 0.5, 0, 0.5], ["O", "4e", 0.152, 0.2045, 0.4558], ["O", "4e", 0.2692, 0.7076, 0.4585], ["O", "4e", 0.3395, 0.0238, 0.2569]], "relaxed_in": "r²SCAN+U (U = 1 eV on Np and 2.7 eV on Mo)", "starting_structure": "a calculated one from the Alexandria database"}, "ground_state": {"method": "r²SCAN+U", "program": "dft", "energy_above_hull_meV_per_atom": 177, "magnetic_order": "ferromagnetic"}, "notes_on_the_results": {"notes": ["The calculation in r²SCAN+U (U = 1 eV on Np and 2.7 eV on Mo) gave no ordering temperature. The couplings were to be fitted to the energies of collinear orders. 13 runs were made, in cells of up to 40 atoms, of which 4 are left out, for moments that changed their sizes or directions. The k-meshes have 36 to 72 points. That leaves too few to fix the couplings, so there are no values. Spins that turn over or change size with their order don't follow a Heisenberg model."]}, "run_times": {"this_calculation": ["r²SCAN+U single point, 19 runs (spin-polarised): from 15 s (20 atoms, 72 k-points) to 64 s (40 atoms, 45 k-points) on 16 vCPUs, summing to 11 min."]}}